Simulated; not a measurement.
{"formula": "PtGeO4", "space_group": "C2/m", "property": "lattice thermal conductivity", "of": {"temperature_K": 600}, "method": {"name": "the phonons' Boltzmann equation with three-phonon, four-phonon and isotope scattering, and wave-like tunnelling between branches, on forces from r²SCAN+rVV10", "program": "The DFT code, phono3py 4.13 and FourPhonon 1.3, with our own scripts for the force constants", "known_error": "In our test of r²SCAN+rVV10 near 300 K on 14 crystals of layers or chains, and none of molecules, it was typically a factor of 1.4 from the measured value, and mostly too high."}, "notes": ["The conductivity is a mean over directions, for the perfect lattice as it is at 0 K, whether or not that survives to this temperature.", "The force constants were fitted to the forces in 244 randomly displaced supercells, with Born charges found by perturbation theory with r²SCAN.", "Across weak bonds the value is the least sure: in three layered crystals, other random supercells moved it by 11 to 24%, and the ratio of the best direction to the worst by up to 37%.", "The strongest bonds set the cubic forces' share, which says little of a loosely held atom.", "The carriers' medians are weighted by the heat that each mode carries, and that of the free path needn't be the product of the other two. These medians follow whichever modes still carry the heat, so more scattering can raise them.", "The carriers' speed along a direction is only its part that way, and the figures that name no direction are of the mean.", "Branches are counted from the lowest at each wavevector.", "The phonons' mesh has 2,090 wavevectors, and a listed mode's share of the heat is that of all its equivalent wavevectors together. The modes nearest Γ also stand for the longer waves that the mesh misses, so their shares, and those of the lowest frequencies, depend on the mesh.", "Tunnelling between branches is in the conductivity, and is left out of the shares of the heat and of the medians.", "The grains' walls are taken to scatter every phonon. The values by axis within one grain include tunnelling.", "The crystal is taken as perfectly ordered, and any mixing of its elements on one kind of site, as in a solid solution, would usually lower the conductivity, and greatly if their masses differ widely.", "Wavevectors q are in the reciprocal axes of the conventional cell.", "The values leave out spin–orbit coupling.", "The remaining notes are on the crystal's structure and ground state.", "In our tests on compounds of Rh, Ir, Pd, Pt or Au with oxygen or a halogen, the gap in r²SCAN+rVV10 was typically 30 to 50% narrower than HSE06's, which may itself be too wide."], "structure": {"cell": {"a": 10.161, "b": 2.978, "c": 5.186, "beta": 121.25}, "sites": [["Pt", "2a", 0, 0, 0], ["Ge", "2d", 0, 0.5, 0.5], ["O", "4i", 0.1098, 0, 0.4546], ["O", "4i", 0.3899, 0, 0.0705]], "relaxed_in": "r²SCAN+rVV10", "starting_structure": "a calculated one from the Alexandria database"}, "values": {"conductivity_W_per_m_K": 25, "conductivity_by_axis_W_per_m_K": {"a": 9.6, "b": 41, "c": 31}, "principal_conductivities_W_per_m_K": [1.6, 31, 41], "isotopically_pure_conductivity_W_per_m_K": 25, "conductivity_in_100_nm_grains_W_per_m_K": 15, "conductivity_by_axis_within_one_100_nm_grain_W_per_m_K": {"a": 5.5, "b": 26, "c": 18}, "frequency_below_which_heat_is_carried_in_100_nm_grains_cm-1": {"50%": 106, "90%": 243}, "percent_of_heat_by_the_lowest_three_branches_in_100_nm_grains": 76, "lattice_thermal_diffusivity_mm2_per_s": 7.3, "isochoric_heat_capacity_MJ_per_m3_K": 3.35, "heat_carriers": {"median_free_path_nm": 45, "median_speed_km_per_s": 4.0, "median_lifetime_ps": 12, "percent_of_heat_capacity_that_carries_half_the_heat": 2.4}, "heat_carriers_along_the_best_direction": {"median_speed_km_per_s": 3.4, "median_lifetime_ps": 10, "percent_of_heat_capacity_that_carries_half_the_heat": 2.3}, "heat_carriers_along_the_worst_direction": {"median_speed_km_per_s": 1.3, "median_lifetime_ps": 28, "percent_of_heat_capacity_that_carries_half_the_heat": 0.19}, "frequency_below_which_heat_is_carried_cm-1": {"50%": 85, "90%": 213}, "percent_of_heat_by_frequency_cm-1": {"0 to 50": 25, "50 to 100": 37, "100 to 150": 18, "150 to 200": 9, "200 to 250": 6, "250 to 300": 2, "over 300": 4}, "percent_of_heat_by_branch": {"1": 24, "2": 23, "3": 37, "4": 8, "5": 3, "6": 1, "7 to 18": 3}, "modes_that_carry_the_most_heat": [{"branch": 3, "at": "q = (2/11, 0, −1/11)", "equivalent_wavevectors": 2, "frequency_cm-1": 43, "speed_km_per_s": 7.3, "lifetime_ps": 89, "percent_of_heat": 2.5}, {"branch": 3, "at": "q = (1/5, 1/19, 0)", "equivalent_wavevectors": 4, "frequency_cm-1": 43, "speed_km_per_s": 6.7, "lifetime_ps": 56, "percent_of_heat": 2.2}, {"branch": 3, "at": "q = (0, 1/19, 0)", "equivalent_wavevectors": 2, "frequency_cm-1": 42, "speed_km_per_s": 7.0, "lifetime_ps": 81, "percent_of_heat": 1.8}, {"branch": 3, "at": "q = (1/55, 0, 1/11)", "equivalent_wavevectors": 2, "frequency_cm-1": 45, "speed_km_per_s": 7.3, "lifetime_ps": 61, "percent_of_heat": 1.8}, {"branch": 2, "at": "q = (2/11, 1/19, −1/11)", "equivalent_wavevectors": 4, "frequency_cm-1": 37, "speed_km_per_s": 4.4, "lifetime_ps": 78, "percent_of_heat": 1.3}, {"branch": 3, "at": "q = (1/55, 1/19, 1/11)", "equivalent_wavevectors": 4, "frequency_cm-1": 60, "speed_km_per_s": 7.0, "lifetime_ps": 27, "percent_of_heat": 1.1}, {"branch": 3, "at": "q = (21/55, 0, −1/11)", "equivalent_wavevectors": 2, "frequency_cm-1": 44, "speed_km_per_s": 6.7, "lifetime_ps": 59, "percent_of_heat": 1.0}, {"branch": 2, "at": "q = (1/55, 1/19, 1/11)", "equivalent_wavevectors": 4, "frequency_cm-1": 38, "speed_km_per_s": 4.4, "lifetime_ps": 59, "percent_of_heat": 1.0}], "heat_capacity_weighted_anharmonic_linewidth_percent_of_frequency": 1.7, "cubic_forces_at_classical_thermal_displacements_percent_of_harmonic": 16, "four_phonon_percent_of_heat_carrying_phonons_scattering": 6, "tunnelling_percent_of_conductivity": 1}, "ground_state": {"method": "r²SCAN+rVV10", "program": "dft", "energy_above_hull_meV_per_atom": 119, "magnetic_order": "none"}, "notes_on_the_results": {"notes": ["The direction of the lowest principal value lies along the normal to b and c.", "The conductivity would be 8% higher without four-phonon scattering, and 12% lower in the relaxation-time approximation.", "Our own correction for the longest sound waves, which phono3py's mesh samples poorly, gives 7% of the conductivity.", "By the fitted force constants, the lowest optical mode at Γ is 171 cm⁻¹, with 58% of its kinetic energy on Ge, 30% on Pt and 12% on O; and the lowest mode of the waves that double the cell, at the zone-boundary point q = (1, 0, 0), is 33 cm⁻¹, moving the atoms mostly along b, with 59% of its kinetic energy on Pt, 23% on Ge and 18% on O. Under 40 cm⁻¹ the fit can be off by tens of cm⁻¹, and can hide a weak instability. A mode can be low because its atoms are heavy, so these shares needn't show which atom is held most loosely.", "A separate calculation of its harmonic spectrum, by frozen waves, found no imaginary mode at its own wavevectors."]}, "run_times": {"this_property": ["Drawing of randomly displaced supercells: 1 s on 4 vCPUs (AMD EPYC).", "r²SCAN+rVV10 single point, 246 runs: from 5 s (18 atoms, 12 k-points) to 16 s (30 atoms, 12 k-points) on 4 vCPUs (AMD EPYC), summing to 42 min.", "r²SCAN+rVV10 single point, 2 runs (30 atoms, 24 k-points): 8 to 9 s each on 16 vCPUs (AMD EPYC).", "r²SCAN DFPT permittivity and Born charges with their ground state (6 atoms, 225 k-points, further k-points of its own for the field's response): 11 s on 16 vCPUs (AMD EPYC).", "phono3py and FourPhonon, phonon Boltzmann transport with three-phonon scattering and randomly sampled four-phonon processes, after a fit of force constants to given forces (6 atoms, 2,090 three-phonon q-points): 8.1 min on 16 vCPUs (AMD EPYC).", "Together these used 5.1 vCPU-hours."]}}